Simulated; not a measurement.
{"formula": "Cu2Au5Si", "space_group": "Cmcm", "property": "plasma frequency and Fermi velocity", "method": {"name": "r²SCAN", "program": "The DFT code and BoltzTraP2 26.3.1", "known_error": "In our tests on 28 metals, its plasma frequencies missed the measured ones by 13% in the median and were mostly too high, most of all in the magnets Fe and FeSn, at 1.7 and 2.6 times the measured."}, "notes": ["BoltzTraP2 interpolated the bands from 1052 irreducible k-points. The sums over the Fermi surface are at 300 K, without spin–orbit coupling. The plasma frequency is Drude's, unscreened. All electrons are taken to have one mean free path λ, which isn't calculated. Correlations that make electrons heavier are left out."], "values": {"plasma_frequency_eV": 4.83, "rms_fermi_velocity_1e5_m_per_s": 7.56, "resistivity_times_mean_free_path_1e-16_ohm_m2": 16.9, "lowest_plasma_frequency_eV": 4.71, "highest_plasma_frequency_eV": 4.94, "resistivity_times_mean_free_path_along_best_axis_1e-16_ohm_m2": 16.3, "resistivity_times_mean_free_path_along_worst_axis_1e-16_ohm_m2": 17.2}, "structure": {"cell": {"a": 4.091, "b": 9.194, "c": 13.341}, "sites": [["Cu", "8f", 0, 0.2485, 0.1544], ["Au", "4c", 0, 0.5199, 0.25], ["Au", "8f", 0, 0.0464, 0.6044], ["Au", "8f", 0, 0.349, 0.5381], ["Si", "4c", 0, 0.7852, 0.25]], "relaxed_in": "r²SCAN", "starting_structure": "a calculated one from the Alexandria database"}, "ground_state": {"method": "r²SCAN", "program": "dft", "energy_above_hull_meV_per_atom": 42, "magnetic_order": "none"}, "notes_on_the_results": {"notes": ["The plasma frequency is 4.94 eV along c, 4.84 along b and 4.71 along a, with a root mean square of 4.83. On their own k-mesh, these sums have 0.24 states per eV and atom at the Fermi level.", "The resistivity times λ is 16.3 × 10⁻¹⁶ Ω m² along c, 17.2 along a and 17.2 along b, with a harmonic mean of 16.9."]}, "run_times": {"this_property": ["r²SCAN single point with band energies, 8 runs (16 atoms, 225 k-points): from 10 s (bands at 68 k-points) to 78 s (bands at 428 k-points) on 16 vCPUs, summing to 6.1 min.", "BoltzTraP2, band interpolation and Boltzmann transport, 4 runs (16 atoms, 8 bands): from 6 s (68 irreducible k-points) to 10 s (1,052 irreducible k-points) on 4 vCPUs (AMD EPYC), summing to 30 s.", "Together these used 1.7 vCPU-hours."]}}